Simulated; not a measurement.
{"formula": "AuSb(PO4)2", "space_group": "C2/m", "property": "infrared spectrum", "method": {"name": "r²SCAN, from the harmonic vibrations at Γ and the Born charges", "program": "dft", "known_error": "In our tests of r²SCAN on 200 measured infrared and Raman lines of 41 crystals, half of the frequencies were within 1.6% and nine in ten within 7%, soft ones worst, but no intensity was compared with a measurement."}, "notes": ["By symmetry, the optical modes are 9Ag + 6Bg, seen in Raman spectra alone; and 7Au + 11Bu, seen in infrared spectra alone.", "Only a few kinds of bond are examined in naming a mode's motion, so it may also stretch others.", "The lines are at their harmonic, transverse frequencies, and a negative one is imaginary. Stability away from Γ wasn't calculated. Intensities are areas, averaged over directions and for a mole of the formula as it's written. A relative one has the largest as 100, and is null where symmetry forbids the line. Brackets give the direction of the field that is absorbed. Only the main shares of the kinetic energy are given.", "The values leave out spin–orbit coupling.", "The remaining notes are on the crystal's structure and ground state.", "In our tests on compounds of Rh, Ir, Pd, Pt or Au with oxygen or a halogen, the gap in r²SCAN was typically 30 to 50% narrower than HSE06's, which may itself be too wide.", "With spin–orbit coupling a gap in r²SCAN is usually too narrow, so it needn't be nearer the real one than the gap without."], "caution": "Some of these results are doubtful; see the notes after them.", "structure": {"cell": {"a": 8.319, "b": 5.212, "c": 8.458, "beta": 100.99}, "sites": [["Au", "2a", 0, 0, 0], ["Sb", "2c", 0, 0, 0.5], ["P", "4i", 0.3169, 0, 0.3076], ["O", "4i", 0.2174, 0, 0.4446], ["O", "4i", 0.2245, 0, 0.1393], ["O", "8j", 0.0688, 0.2614, 0.6654]], "relaxed_in": "r²SCAN", "starting_structure": "a calculated one from the Alexandria database"}, "values": {"infrared_active_lines": 18, "strongest_line_cm-1": null, "as_calculated_for_the_unstable_structure": {"strongest_line_cm-1": 974, "its_intensity_km_per_mol": 2635, "total_intensity_km_per_mol": 9501, "highest_polar_longitudinal_frequency_cm-1": 1289, "lines": [{"frequency_cm-1": -79, "symmetry": "Bg", "relative_intensity": null, "raman_active": true, "kinetic_energy": "O 100%", "motion": "turns PO₄ groups"}, {"frequency_cm-1": 69, "symmetry": "Au (∥ b)", "relative_intensity": 0, "raman_active": false, "kinetic_energy": "Au 57%, O 18%, Sb 18%"}, {"frequency_cm-1": 76, "symmetry": "Bu (⊥ b)", "relative_intensity": 0, "raman_active": false, "kinetic_energy": "Au 56%, Sb 23%, O 16%"}, {"frequency_cm-1": 124, "symmetry": "Au (∥ b)", "relative_intensity": 0, "raman_active": false, "kinetic_energy": "O 95%", "motion": "turns PO₄ groups"}, {"frequency_cm-1": 137, "symmetry": "Bu (⊥ b)", "relative_intensity": 1, "raman_active": false, "kinetic_energy": "Au 43%, O 37%, Sb 17%"}, {"frequency_cm-1": 152, "symmetry": "Ag", "relative_intensity": null, "raman_active": true, "kinetic_energy": "O 80%, P 20%"}, {"frequency_cm-1": 175, "symmetry": "Bg", "relative_intensity": null, "raman_active": true, "kinetic_energy": "O 79%, P 21%", "motion": "shifts PO₄ groups"}, {"frequency_cm-1": 201, "symmetry": "Au (∥ b)", "relative_intensity": 6, "raman_active": false, "kinetic_energy": "O 91%", "motion": "turns PO₄ groups"}, {"frequency_cm-1": 238, "symmetry": "Bg", "relative_intensity": null, "raman_active": true, "kinetic_energy": "O 98%", "motion": "turns PO₄ groups"}, {"frequency_cm-1": 245, "symmetry": "Bu (⊥ b)", "relative_intensity": 1, "raman_active": false, "kinetic_energy": "O 45%, Sb 35%"}, {"frequency_cm-1": 265, "symmetry": "Ag", "relative_intensity": null, "raman_active": true, "kinetic_energy": "O 77%, P 23%", "motion": "shifts PO₄ groups"}, {"frequency_cm-1": 277, "symmetry": "Au (∥ b)", "relative_intensity": 14, "raman_active": false, "kinetic_energy": "O 65%, Sb 34%"}, {"frequency_cm-1": 307, "symmetry": "Bu (⊥ b)", "relative_intensity": 15, "raman_active": false, "kinetic_energy": "O 68%, Sb 24%"}, {"frequency_cm-1": 377, "symmetry": "Ag", "relative_intensity": null, "raman_active": true, "kinetic_energy": "O 91%"}, {"frequency_cm-1": 393, "symmetry": "Bu (⊥ b)", "relative_intensity": 9, "raman_active": false, "kinetic_energy": "O 57%, Sb 35%"}, {"frequency_cm-1": 433, "symmetry": "Ag", "relative_intensity": null, "raman_active": true, "kinetic_energy": "O 94%", "motion": "bends PO₄ groups"}, {"frequency_cm-1": 441, "symmetry": "Au (∥ b)", "relative_intensity": 4, "raman_active": false, "kinetic_energy": "O 92%", "motion": "bends PO₄ groups"}, {"frequency_cm-1": 451, "symmetry": "Bu (⊥ b)", "relative_intensity": 9, "raman_active": false, "kinetic_energy": "O 88%", "motion": "bends PO₄ groups"}, {"frequency_cm-1": 471, "symmetry": "Bg", "relative_intensity": null, "raman_active": true, "kinetic_energy": "O 98%", "motion": "bends PO₄ groups"}, {"frequency_cm-1": 529, "symmetry": "Ag", "relative_intensity": null, "raman_active": true, "kinetic_energy": "O 60%, P 40%", "motion": "bends PO₄ groups"}, {"frequency_cm-1": 533, "symmetry": "Bu (⊥ b)", "relative_intensity": 2, "raman_active": false, "kinetic_energy": "O 51%, P 41%", "motion": "bends PO₄ groups"}, {"frequency_cm-1": 550, "symmetry": "Bg", "relative_intensity": null, "raman_active": true, "kinetic_energy": "O 57%, P 43%", "motion": "bends PO₄ groups"}, {"frequency_cm-1": 578, "symmetry": "Au (∥ b)", "relative_intensity": 0, "raman_active": false, "kinetic_energy": "O 48%, P 38%", "motion": "bends PO₄ groups"}, {"frequency_cm-1": 649, "symmetry": "Bu (⊥ b)", "relative_intensity": 12, "raman_active": false, "kinetic_energy": "O 57%, P 36%", "motion": "bends PO₄ groups"}, {"frequency_cm-1": 650, "symmetry": "Ag", "relative_intensity": null, "raman_active": true, "kinetic_energy": "O 68%, P 32%", "motion": "bends PO₄ groups"}, {"frequency_cm-1": 925, "symmetry": "Bg", "relative_intensity": null, "raman_active": true, "kinetic_energy": "O 67%, P 33%", "motion": "stretches P–O antisymmetrically"}, {"frequency_cm-1": 958, "symmetry": "Ag", "relative_intensity": null, "raman_active": true, "kinetic_energy": "O 69%, P 31%", "motion": "stretches P–O antisymmetrically"}, {"frequency_cm-1": 974, "symmetry": "Au (∥ b)", "relative_intensity": 100, "raman_active": false, "kinetic_energy": "O 66%, P 34%", "motion": "stretches P–O antisymmetrically"}, {"frequency_cm-1": 998, "symmetry": "Bu (⊥ b)", "relative_intensity": 84, "raman_active": false, "kinetic_energy": "O 73%, P 27%", "motion": "stretches P–O antisymmetrically"}, {"frequency_cm-1": 1049, "symmetry": "Bu (⊥ b)", "relative_intensity": 31, "raman_active": false, "kinetic_energy": "O 92%", "motion": "stretches P–O"}, {"frequency_cm-1": 1061, "symmetry": "Ag", "relative_intensity": null, "raman_active": true, "kinetic_energy": "O 99%", "motion": "stretches P–O symmetrically"}, {"frequency_cm-1": 1210, "symmetry": "Bu (⊥ b)", "relative_intensity": 71, "raman_active": false, "kinetic_energy": "O 67%, P 33%", "motion": "stretches P–O antisymmetrically"}, {"frequency_cm-1": 1282, "symmetry": "Ag", "relative_intensity": null, "raman_active": true, "kinetic_energy": "O 62%, P 38%", "motion": "stretches P–O antisymmetrically"}]}}, "ground_state": {"method": "r²SCAN", "program": "dft", "energy_above_hull_meV_per_atom": 30, "magnetic_order": "none"}, "notes_on_the_results": {"notes": ["The second strongest line, at 998 cm⁻¹, is 84% as strong as the strongest, so a small error could make them change places. No line or strength counts as a value, since the structure is unstable.", "The Born charges, as means over directions and each element's atoms, are 0.91 for Au, 4.97 for Sb, 3.97 for P and −1.73 for O. A line's dipole needn't follow from the mean Born charges, since their principal values run from 0.14 to 2.04 for Au and from −3.32 to −0.73 for O.", "An imaginary frequency means that in r²SCAN the crystal would distort along that vibration. Moving the atoms along the vibration at 79i cm⁻¹ would lower the space group to P-1."]}, "run_times": {"this_property": ["r²SCAN DFPT Γ-point phonons, permittivity and Born charges with their ground state (12 atoms, 96 k-points, further k-points of its own for the field's response): 38 s on 16 vCPUs (AMD EPYC)."]}}